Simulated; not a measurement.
{"formula": "Bi2MgO5", "space_group": "Pbca", "property": "point defect", "of": {"defect": "O vacancy", "site": ["O", "8c", 0.0262, 0.6797, 0.6889]}, "method": {"name": "HSE06 supercell at one k-point, with the atoms held where r²SCAN left them after a search in PBEsol, and corrected for its size", "program": "VASP 6.6.1, with our DFT code for the band gap and the permittivities, and pydefect 0.10.1 for the correction", "known_error": "Seven anion vacancies' levels were 0.5 eV from measured ones on average."}, "notes": ["VASP then ran HSE06 on three of the defect's structures and on the perfect cell, with the atoms held. Those are the states that were stable in r²SCAN or might become so, and the hybrid hasn't tested any other charge. The valence-band top is the perfect cell's highest level, moved by r²SCAN's step from its k-point to the true top, and the gap of 1.7 eV is HSE06's by our DFT code. These values leave out spin–orbit coupling, which hardly changes the ground state's gap."], "caution": "Some of these results are doubtful; see the notes after them.", "structure": {"cell": {"a": 5.506, "b": 16.031, "c": 10.122}, "sites": [["Bi", "8c", 0.1134, 0.2478, 0.137], ["Bi", "8c", 0.1042, 0.0648, 0.8834], ["Mg", "8c", -0.053, 0.5987, 0.1438], ["O", "8c", 0.0262, 0.6797, 0.6889], ["O", "8c", 0.1049, 0.5119, 0.7694], ["O", "8c", 0.1806, 0.6353, 0.0058], ["O", "8c", 0.1871, 0.5512, 0.4811], ["O", "8c", 0.3197, 0.1699, 0.2714]], "relaxed_in": "r²SCAN", "starting_structure": "a calculated one from the Materials Project"}, "values": {"host_band_gap_eV": 1.66, "stable_charges": [2, 0], "further_charges_may_be_stable": true, "transition_levels": [{"charges": "+2/0", "above_valence_band_eV": 0.92, "below_conduction_band_eV": 0.74}]}, "ground_state": {"method": "r²SCAN", "program": "our DFT code", "energy_above_hull_meV_per_atom": 34, "magnetic_order": "none"}, "notes_on_the_results": {"notes": ["Charges from +2 to −2 were calculated, in a supercell of 128 atoms whose images lie 11.0 Å apart. There, at one mean-value k-point, away from Γ, VASP relaxed 16 defect structures with PBEsol, and then, with r²SCAN, the best at each charge that the defect held. A relaxation stops, often at its first step in the second functional, once it is predicted to gain under 4 meV more in the first or 8 meV in the second, and that gain is counted. One that runs out of steps may have up to 50 meV left. The size correction (after Kumagai and Oba) uses a static permittivity of 16 to 22 by axis. Of three sites it is on the one that is lowest at a charge of 0, by 0.10 and 0.86 eV in PBEsol. Its other charges were started only there, and on another site its levels may differ. Of the five sites that O has, only three were calculated.", "As the Fermi level rises through the gap, the defect's charge seems to go from +2 to 0. (+2/0) lies 0.92 eV above the valence-band top and 0.74 eV below the conduction-band bottom. It takes more than one electron at once, but there the charge +1 lies 0.01 eV higher, so near that a negative U isn't shown. No negative state was found to be stable in the gap.", "Counting from the valence-band top, the study from r²SCAN's energies, in the same gap, has (+2/+1) at 0.93 eV; (+1/0) at 1.01 eV.", "At a charge of 0, its 3 nearest Bi (at first 2.11 to 2.36 Å away) move by up to 0.3 Å outwards and 0.2 Å inwards. At a charge of +2, its 3 nearest Bi (at first 2.11 to 2.36 Å away) move by 0.1 to 0.3 Å outwards.", "The study in r²SCAN has these doubts, which the hybrid hasn't tested. A separate search, for the crystal's doping limits, found this defect lower, with a formation energy at the valence-band top of −2.21 eV at a charge of +4 and −0.93 eV at +2, though perhaps on another site. So a stable charge or a level may be missing or wrong here.", "The remaining notes are on the crystal's structure and ground state.", "The crystal's relaxation moved far from the starting structure.", "At its size, the gap in r²SCAN is typically 20 to 40% too narrow, by our tests, and can be under half the real one."]}, "run_times": {"this_property": ["Our DFT code, r²SCAN single point (64 atoms, 12 k-points): 30 s on 4 vCPUs (Intel Xeon Platinum 8488C).", "Our DFT code, HSE06 single point with band energies (64 atoms, 8 k-points, bands at 1 k-point): 5.0 min on 32 vCPUs (AMD EPYC).", "Our DFT code, r²SCAN single point with band energies (64 atoms, 30 k-points, bands at 4 k-points): 49 s on 4 vCPUs (Intel Xeon 6975P-C).", "Our DFT code, r²SCAN DFPT Γ-point phonons, permittivity and Born charges with their ground state (64 atoms, 30 k-points, further k-points of its own for the field's response): 24 min on 16 vCPUs (AMD EPYC).", "pydefect, finite-size charge corrections, 15 runs: 2 to 4 s each on 4 vCPUs, summing to 43 s.", "Its runs, timed or not, include those on the perfect crystal, and the semilocal search for the defect's structures."]}}